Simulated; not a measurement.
{"formula": "Fe2VSn", "space_group": "Fm-3m", "property": "relaxed structure and ground state", "method": {"name": "vdW-DF2", "program": "VASP 6.6.1", "in_general": "The crystal is relaxed with density functional theory in VASP, a plane-wave PAW code, using vdW-DF2, a nonlocal van der Waals functional, with spin. DFT starts from a learned potential's guess (PET-MAD or PET-OMat) where that lies near the starting structure, and from the starting structure too where the guess goes far. A few collinear magnetic orders are tried wherever a moment survives, and the relaxation keeps the starting symmetry unless such an order lowers it. All this is at 0 K, for perfectly ordered crystals, without zero-point energy, spin–orbit coupling or a Hubbard U. VASP gives the energies, forces and stresses, and our own optimiser moves the atoms and the cell, with the stress corrected for the finite cutoff.", "caveats": ["This functional's exchange is a GGA's, which makes a magnetic insulator's gap far too narrow, or closes it. In our test rev-vdW-DF2 gave NiCl₂ 1.0 eV, where HSE06 gave 4.2."]}, "notes": ["This functional's exchange is a GGA's, which makes a magnetic insulator's gap far too narrow, or closes it. In our test rev-vdW-DF2 gave NiCl₂ 1.0 eV, where HSE06 gave 4.2."], "values": {"volume_Å3_per_atom": 14.59, "density_g_per_cm3": 8.01, "formation_energy_eV_per_atom": 0.128, "band_gap_eV": 0.0, "magnetic_order": "antiferromagnetic", "net_spin_moment_μB_per_formula_unit": 0.0, "largest_atomic_spin_moment_μB": 1.57}, "structure": {"cell": {"a": 6.157}, "sites": [["Fe", "8c", 0.25, 0.25, 0.25], ["V", "4a", 0, 0, 0], ["Sn", "4b", 0.5, 0.5, 0.5]], "relaxed_in": "vdW-DF2", "starting_structure": "a measured one from the Crystallography Open Database", "before_relaxation": {"space_group": "Fm-3m", "cell": {"a": 5.959}, "sites": [["Fe", "8c", 0.25, 0.25, 0.25], ["V", "4a", 0, 0, 0], ["Sn", "4b", 0.5, 0.5, 0.5]]}}, "measured": ["Measured at an unlisted temperature: a = 5.959 Å (Buschow et al., Journal of Magnetism and Magnetic Materials 38, 1, 1983; COD 1523356). The relaxed volume is 10.3% larger."], "notes_on_the_results": {"notes": ["Relaxed Fe₂VSn: space group Fm-3m, 4 atoms in the primitive cell, 14.59 Å³ per atom, 8.01 g/cm³", "Neighbours: Fe has 4 Sn at 2.67 Å, 4 V at 2.67 Å and 6 Fe at 3.08 Å. V has 8 Fe at 2.67 Å and 6 Sn at 3.08 Å. Sn has 8 Fe at 2.67 Å and 6 V at 3.08 Å.", "Formation energy: 0.128 eV per atom, from ferromagnetic bcc Fe (space group Im-3m), bcc V (space group Im-3m) and grey Sn (space group Fd-3m).", "Magnetism: antiferromagnetic, with no net moment. Spins are opposed in 1/3 of the Fe–Fe pairs at 3.08 Å and in 2/3 at 4.35 Å. The spins form alternating (100) layers, 3.1 Å apart. The moments within atomic spheres, whose radii are about 0.4 of each atom's shortest bond and so grow with it, are Fe ±1.57 μB.", "This is the lowest state found from 13 collinear starts. On the structure relaxed from parallel spins, rougher runs with fewer k-points give the states these energies in meV per Fe, by the share of pairs that are opposed: this order (1/3 of Fe–Fe at 3.06 Å), −78; 2/3 of Fe–Fe at 3.06 Å (1.2 μB on Fe), −13.1; 3/4 of Fe–V at 2.65 Å and half of Fe–Fe at 3.06 Å (1.2 μB on Fe and 0.2 μB on V), −9.6; Fe opposed to V (all of Fe–V at 2.65 Å and none of Fe–Fe at 3.06 Å) (0.7 μB on Fe and 0.3 μB on V), 0. With each relaxed and with the full k-points, this state lies 96 meV per Fe below the state that parallel spins led to. Some spins of a parallel start turned over by themselves, so there is no relaxed parallel state to compare with. The list leaves out the state without moments, which lies at +74.", "This order strains the crystal by up to 3.0%, which is averaged out in the structure above.", "Band gap (vdW-DF2): none, so it is a metal. The density of states at the Fermi level, averaged over about 0.1 eV, is 0.49 per eV per atom."]}, "run_times": {"this_calculation": ["VASP, vdW-DF2 single point, 19 runs: from 24 s (4 atoms, 432 k-points, light settings) to 4.2 min (4 atoms, 432 k-points, spin-polarised, light settings) on 16 vCPUs, summing to 39 min.", "The learned potential PET-OMat, finite-difference Hessian to precondition DFT's relaxation, 6 runs: from 6 s (4 atoms) to 11 s (8 atoms) on 4 vCPUs (Intel Xeon), summing to 45 s.", "VASP, vdW-DF2 relaxation, 6 runs (spin-polarised): from 2.3 min (4 atoms, 7×7×7 k-mesh, 3 steps) to 15 min (8 atoms, 150 k-points, 6 steps) on 16 vCPUs, summing to 49 min.", "VASP, vdW-DF2 single point with band energies (8 atoms, 392 k-points, bands at 100 k-points, spin-polarised): 6.7 min on 16 vCPUs (AMD EPYC).", "Together these used 25 vCPU-hours."]}}